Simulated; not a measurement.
{"material": "amorphous SiO₂/largely crystalline HfO₂ with an oxide layer of 75% Nd and 25% Sr", "family": "dipole layers between amorphous silica and largely crystalline hafnia", "design": {"dopant": "Nd", "codopant": "Sr", "share": 25}, "added_cations_1e14_per_cm2": {"Nd": 5.44, "Sr": 1.81}, "method": "Learned potentials made this structure. NEP89 quenched the two films, and PET-MAD relaxed them, and then, with every mass set to 25 u, melted the middle of the stack at 5000 K, held it at 3200 K for 4.5 ps, cooled it to 1400 K in 9 ps and then to 100 K, and relaxed it. r²SCAN in our DFT code at 500 eV (PAW, Γ point, dipole correction) then relaxed it for up to 12 steps, towards 0.12 eV/Å. Atoms tagged 0 stayed where the potentials put them, and those tagged 2 moved as one body. The undoped stacks' and crystalline oxides' values were calculated beforehand in our DFT code, with the same PAW files. A threshold shift is the vacuum step of a blank, which is the same stack with a layer of HfO₂, less this stack's. The learned potential is poor for open 4f shells, so it melted La in place of Nd, and only the DFT relaxation tells the two apart. There Nd is trivalent, with its 4f electrons held in the core, so their levels are left out of the gap.", "check_against_measurements": "This method missed its check: for six elements, differences between mean shifts were 0.32 V off, where 0.25 was allowed and predicting no change gives 0.44. That supports a large change's direction, and not its size. The other quantities are unchecked. No measured shift was compared for Nd. Measured with Sr alone, in other stacks: the most negative of five caps of unknown dose (Kirsch et al., Applied Physics Letters, 2008), whose shifts were 0.25 to 0.6 V in size (Sivasubramani et al., VLSI Symposium 2007).", "limits": "There is no silicon channel, gate metal or fixed charge, and the layer was put at the interface by hand. The potentials have no explicit long-range electrostatics. PET-MAD's energies favour large dipoles more than r²SCAN's do, so it probably exaggerates differences between layers. The slab's free faces can set its gap. The melt's height is fixed by an assumed volume for each oxide, which the added thickness mostly repeats.", "note": "This is one small glass. Its step scatters from glass to glass by 0.6 to 1.2 V, depending on the layer, so only the mean of many is a prediction. A state's shares are as our DFT code divides it among the atoms, and another division would give other shares.", "caution": "Some of these results are doubtful; see the notes after them.", "zero_of_the_shifts": "The blank only adds HfO₂ to HfO₂, which should shift nothing, yet its vacuum step lies 0.26 ± 0.05 V from that of the stack with no layer, for an unknown cause. So the zero of these shifts is unsure by about that much, and those from the blank were mostly more negative than the measured ones.", "threshold_shift_of_all_cells_V": {"mean": -0.916, "standard_error": 0.079, "cells": 127, "mean_from_the_stack_with_no_layer": -0.652}, "r2SCAN": {"vacuum_step_hafnia_less_silica_eV": -0.529, "slab_gap_eV": 4.514, "highest_filled_state_shares": {"Si": 0.0, "O": 0.95, "Hf": 0.04, "Nd": 0.0, "Sr": 0.0}, "lowest_empty_state_shares": {"Si": 0.0, "O": 0.39, "Hf": 0.61, "Nd": 0.0, "Sr": 0.0}, "threshold_shift_V": -1.087, "largest_force_left_eV_per_angstrom": 0.519, "dopants": {"Nd": {"effective_coordination_number": 5.63, "oxygen_bond_angstrom": 2.401, "share_of_its_oxygens_on_Si": 0.62, "share_of_its_oxygens_on_Hf": 0.59}, "Sr": {"effective_coordination_number": 5.78, "oxygen_bond_angstrom": 2.533, "share_of_its_oxygens_on_Si": 0.75, "share_of_its_oxygens_on_Hf": 0.42}}, "Si_O_Si_bridges": 38, "oxygens_on_one_Si": 21, "O_O_bonds": 0}, "structure_from_the_learned_potentials": {"cell_angstrom": [10.5, 10.5, 29.0], "elements": "Si O Si O O O O O O Si O O O O Si Si O Si O Si O O O O Si O Si Si O O Si O O Si Si Si O O O Si O Si O O O Si Si Si Si O O O O O O O O O O O Si Si O O Si O O Si O O O O Hf O O O O O O O O O O O Hf Hf Hf O Hf O O O O O Hf Hf O O Hf O Hf O O O Hf O O O O Hf Hf O O Hf O O O O Hf Hf O O Hf Hf O O Hf O O Hf O O O Hf Hf O O O Hf O Hf O Hf O Nd O O O Sr Nd Nd O Nd O O O Nd Nd O O O Sr O", "tags": "1110101011001010111000011000011000001001101011011110011011100010000111001111212221121112122211122121222212112221222121112112111221111221122122221111111111111111111", "positions_angstrom": [[6.377, 9.606, 10.963], [10.348, 0.929, 10.227], [2.579, 6.334, 16.131], [9.895, 1.526, 6.147], [5.523, 1.332, 14.051], [2.95, 8.216, 5.425], [7.132, 8.993, 12.226], [3.954, 6.67, 8.85], [4.355, 3.105, 10.239], [9.684, 2.751, 14.025], [7.539, 0.433, 5.379], [5.524, 9.154, 5.35], [9.568, 4.26, 14.765], [8.316, 4.594, 7.791], [3.091, 3.124, 11.287], [4.426, 3.384, 8.673], [4.439, 8.487, 13.932], [6.996, 5.2, 8.62], [4.476, 9.69, 16.278], [0.412, 2.685, 6.69], [1.203, 8.597, 7.336], [1.874, 0.763, 8.314], [1.94, 2.366, 6.274], [7.475, 4.724, 10.12], [6.628, 4.462, 11.56], [10.326, 4.081, 6.125], [7.068, 9.426, 5.82], [8.041, 10.284, 8.42], [0.317, 2.795, 8.319], [6.458, 6.754, 8.39], [3.511, 9.144, 15.072], [9.375, 7.399, 7.37], [2.1, 6.208, 6.919], [9.219, 7.242, 5.753], [4.06, 9.236, 6.08], [2.875, 1.327, 7.124], [2.537, 10.261, 14.517], [3.12, 4.274, 8.344], [8.546, 5.795, 5.428], [5.646, 5.834, 16.085], [7.625, 10.101, 9.959], [1.636, 7.568, 6.146], [10.308, 6.22, 11.443], [5.764, 4.244, 8.32], [6.308, 2.906, 11.968], [5.367, 1.659, 12.488], [8.265, 1.59, 6.256], [5.109, 7.788, 8.658], [0.926, 7.024, 10.614], [2.127, 3.589, 16.311], [5.461, 8.611, 10.02], [0.289, 7.352, 5.22], [3.415, 0.221, 6.081], [7.888, 4.849, 12.503], [2.121, 7.587, 11.494], [9.588, 9.929, 8.084], [6.008, 6.36, 14.426], [5.549, 0.426, 11.426], [1.822, 2.56, 10.414], [7.849, 1.303, 7.834], [10.303, 8.498, 8.134], [2.657, 5.803, 8.394], [1.434, 5.921, 9.458], [7.112, 9.356, 7.452], [8.732, 4.411, 6.247], [4.313, 8.902, 7.631], [8.168, 8.371, 5.219], [0.953, 1.623, 9.358], [3.96, 5.637, 15.585], [0.085, 8.164, 9.713], [4.19, 2.051, 7.77], [7.878, 3.098, 5.754], [0.233, 4.107, 16.519], [6.786, 4.589, 15.831], [8.158, 7.912, 18.65], [9.877, 2.799, 12.455], [0.739, 4.243, 23.78], [7.312, 2.957, 18.716], [4.241, 4.243, 23.78], [0.74, 9.492, 23.781], [9.492, 1.834, 21.771], [6.193, 7.199, 16.831], [1.69, 3.378, 18.809], [7.741, 9.491, 23.78], [9.656, 0.587, 15.876], [3.557, 4.019, 17.719], [6.095, 6.707, 18.998], [4.242, 9.492, 23.78], [2.377, 6.918, 19.617], [5.992, 9.809, 21.961], [5.989, 1.836, 21.771], [9.492, 9.808, 21.96], [7.664, 5.782, 20.015], [7.582, 0.592, 20.124], [4.288, 9.952, 18.29], [2.49, 8.341, 23.351], [4.238, 7.051, 23.718], [4.271, 3.084, 19.385], [9.492, 3.092, 23.353], [5.731, 8.709, 19.011], [4.241, 5.676, 22.25], [7.743, 4.242, 23.781], [7.743, 7.05, 23.721], [4.242, 1.802, 23.728], [9.5, 6.548, 19.364], [2.491, 4.561, 21.962], [4.268, 0.589, 20.131], [4.249, 6.195, 19.983], [9.492, 4.556, 21.958], [5.991, 3.091, 23.354], [9.492, 8.341, 23.352], [9.487, 0.093, 18.403], [0.741, 7.05, 23.725], [4.242, 0.43, 22.255], [2.485, 7.087, 21.767], [2.6, 7.919, 15.765], [0.742, 1.801, 23.726], [2.602, 0.679, 18.077], [7.877, 5.49, 14.351], [0.93, 9.869, 18.513], [2.493, 1.839, 21.773], [8.528, 7.248, 14.623], [7.599, 9.821, 18.472], [2.491, 3.093, 23.355], [0.874, 0.724, 20.105], [0.445, 7.936, 18.796], [2.564, 1.886, 19.708], [5.992, 4.559, 21.963], [5.992, 7.085, 21.769], [5.968, 1.961, 19.698], [9.823, 5.31, 17.834], [8.413, 1.918, 14.578], [2.582, 6.022, 17.737], [7.742, 0.426, 22.253], [0.741, 5.678, 22.251], [0.451, 2.052, 14.789], [9.677, 2.472, 17.053], [7.741, 1.8, 23.723], [0.743, 0.429, 22.254], [5.928, 0.702, 18.097], [7.743, 5.676, 22.251], [9.494, 7.084, 21.769], [5.991, 8.342, 23.351], [2.492, 9.813, 21.964], [9.988, 4.157, 10.743], [3.736, 2.088, 12.406], [2.799, 8.77, 19.025], [5.397, 5.452, 11.574], [9.58, 9.933, 11.901], [3.798, 6.463, 12.74], [6.684, 2.23, 16.247], [1.196, 5.838, 15.496], [6.776, 8.801, 14.655], [2.637, 4.442, 12.044], [0.773, 5.799, 20.185], [4.487, 2.72, 16.535], [2.967, 1.913, 14.872], [9.442, 2.387, 19.37], [0.687, 10.01, 16.574], [5.256, 5.224, 17.704], [7.77, 10.31, 16.463], [0.035, 7.968, 15.525], [9.52, 9.869, 14.336]]}, "structure_after_r2SCAN": {"cell_angstrom": [10.5, 10.5, 29.0], "elements": "Si O Si O O O O O O Si O O O O Si Si O Si O Si O O O O Si O Si Si O O Si O O Si Si Si O O O Si O Si O O O Si Si Si Si O O O O O O O O O O O Si Si O O Si O O Si O O O O Hf O O O O O O O O O O O Hf Hf Hf O Hf O O O O O Hf Hf O O Hf O Hf O O O Hf O O O O Hf Hf O O Hf O O O O Hf Hf O O Hf Hf O O Hf O O Hf O O O Hf Hf O O O Hf O Hf O Hf O Nd O O O Sr Nd Nd O Nd O O O Nd Nd O O O Sr O", "tags": "1110101011001010111000011000011000001001101011011110011011100010000111001111212221121112122211122121222212112221222121112112111221111221122122221111111111111111111", "positions_angstrom": [[6.283, 9.621, 10.911], [10.263, 0.927, 10.106], [2.544, 6.186, 15.772], [9.895, 1.526, 6.147], [5.485, 1.292, 13.937], [2.95, 8.216, 5.425], [7.088, 9.065, 12.15], [3.954, 6.67, 8.85], [4.315, 3.047, 10.223], [9.816, 2.57, 13.9], [7.539, 0.433, 5.379], [5.524, 9.154, 5.35], [9.715, 4.028, 14.648], [8.316, 4.594, 7.791], [3.043, 3.13, 11.259], [4.426, 3.384, 8.673], [4.674, 8.37, 13.649], [7.006, 5.185, 8.627], [4.253, 9.816, 15.85], [0.412, 2.685, 6.69], [1.203, 8.597, 7.336], [1.874, 0.763, 8.314], [1.94, 2.366, 6.274], [7.567, 4.642, 10.076], [6.721, 4.412, 11.52], [10.326, 4.081, 6.125], [7.068, 9.426, 5.82], [8.041, 10.284, 8.42], [0.317, 2.795, 8.319], [6.464, 6.741, 8.396], [3.568, 9.0, 14.614], [9.375, 7.399, 7.37], [2.1, 6.208, 6.919], [9.219, 7.242, 5.753], [4.06, 9.236, 6.08], [2.875, 1.327, 7.124], [2.488, 9.937, 13.932], [3.12, 4.274, 8.344], [8.546, 5.795, 5.428], [5.674, 5.674, 15.81], [7.515, 10.17, 9.918], [1.636, 7.568, 6.146], [10.321, 6.216, 11.463], [5.764, 4.244, 8.32], [6.312, 2.864, 11.906], [5.284, 1.665, 12.402], [8.265, 1.59, 6.256], [5.106, 7.774, 8.642], [0.942, 7.024, 10.638], [2.179, 3.443, 15.905], [5.404, 8.592, 10.004], [0.289, 7.352, 5.22], [3.415, 0.221, 6.081], [8.016, 4.726, 12.433], [2.11, 7.493, 11.616], [9.588, 9.929, 8.084], [6.142, 6.15, 14.194], [5.443, 0.453, 11.319], [1.76, 2.539, 10.428], [7.849, 1.303, 7.834], [10.303, 8.498, 8.134], [2.657, 5.803, 8.394], [1.449, 5.908, 9.476], [7.112, 9.356, 7.452], [8.732, 4.411, 6.247], [4.313, 8.902, 7.631], [8.168, 8.371, 5.219], [0.924, 1.61, 9.343], [3.98, 5.465, 15.28], [0.136, 8.125, 9.681], [4.19, 2.051, 7.77], [7.878, 3.098, 5.754], [0.333, 3.979, 16.466], [6.811, 4.395, 15.656], [8.02, 7.795, 18.411], [9.935, 2.719, 12.313], [0.611, 4.09, 23.362], [7.21, 2.782, 18.32], [4.112, 4.09, 23.363], [0.612, 9.339, 23.363], [9.364, 1.681, 21.353], [6.154, 7.081, 16.537], [1.433, 3.218, 18.337], [7.612, 9.338, 23.362], [9.606, 0.287, 15.61], [3.583, 3.891, 17.331], [5.994, 6.607, 18.707], [4.113, 9.339, 23.363], [2.236, 6.778, 19.239], [5.863, 9.656, 21.543], [5.86, 1.683, 21.354], [9.363, 9.656, 21.542], [7.537, 5.621, 19.668], [7.502, 0.458, 19.703], [4.16, 9.842, 17.89], [2.361, 8.188, 22.934], [4.109, 6.899, 23.3], [4.09, 2.956, 19.058], [9.363, 2.939, 22.936], [5.591, 8.617, 18.622], [4.113, 5.524, 21.833], [7.614, 4.09, 23.364], [7.615, 6.897, 23.303], [4.114, 1.649, 23.31], [9.376, 6.422, 19.069], [2.362, 4.408, 21.544], [4.092, 0.451, 19.693], [4.122, 6.06, 19.62], [9.363, 4.403, 21.54], [5.863, 2.939, 22.936], [9.363, 8.188, 22.934], [9.396, -0.081, 17.884], [0.612, 6.897, 23.307], [4.114, 0.277, 21.837], [2.356, 6.934, 21.349], [2.746, 7.716, 15.285], [0.613, 1.648, 23.309], [2.446, 0.584, 17.606], [8.066, 5.284, 14.322], [0.838, 9.634, 18.063], [2.364, 1.686, 21.355], [8.755, 7.008, 14.59], [7.449, 9.658, 18.095], [2.362, 2.941, 22.938], [0.741, 0.54, 19.664], [0.337, 7.866, 18.774], [2.38, 1.757, 19.271], [5.864, 4.406, 21.545], [5.863, 6.932, 21.351], [5.828, 1.845, 19.281], [9.69, 5.158, 17.58], [8.465, 1.731, 14.26], [2.508, 5.855, 17.377], [7.614, 0.274, 21.836], [0.612, 5.526, 21.833], [0.5, 1.618, 14.473], [9.722, 2.277, 16.701], [7.612, 1.647, 23.305], [0.614, 0.276, 21.836], [5.825, 0.575, 17.708], [7.615, 5.523, 21.834], [9.366, 6.932, 21.351], [5.862, 8.189, 22.933], [2.364, 9.66, 21.546], [10.053, 4.187, 10.693], [3.666, 2.122, 12.416], [2.698, 8.575, 18.448], [5.51, 5.414, 11.421], [9.004, 10.833, 12.002], [3.958, 6.332, 12.671], [6.689, 2.038, 15.91], [1.131, 5.753, 15.2], [7.007, 8.507, 14.463], [2.642, 4.511, 11.9], [0.684, 5.596, 19.786], [4.52, 2.537, 16.3], [2.957, 1.506, 14.85], [9.296, 2.08, 18.956], [0.598, 9.549, 16.124], [5.221, 5.105, 17.414], [7.619, 10.152, 16.101], [0.463, 7.959, 14.014], [9.302, 9.649, 14.03]]}, "notes_on_the_results": {"known_limit": "Where our DFT code holds a lanthanide's 4f shell in the core, it uses pslibrary's PAW files with an added f projector. That projector was set by agreement with VASP, so a repeat in VASP isn't wholly independent. "}, "run_times": ["melt and quench of 2 cells with the learned potential PET-MAD, 64 runs (163 atoms): 2,033 to 6,012 s each on 4 vCPUs (AMD EPYC, Intel Xeon).", "r²SCAN relaxation in our DFT code, 127 runs (163 atoms): 137 to 803 s each on 16 vCPUs (AMD EPYC, Intel Xeon).", "HSE06 single point in our DFT code, 4 runs (163 atoms): 498 to 912 s each on 16 vCPUs (AMD EPYC, Intel Xeon)."]}